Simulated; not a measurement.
{"step": "HCOO* → HCO* + O*", "face": "Co(0001)", "about": "Part of a network of reactions for the thermal atomic layer deposition of Co on itself. The slab was cut from the crystal at rev-vdW-DF2's lattice (a = 2.478, c = 4.003 Å), and is 6.0 Å thick, with its lowest 50% of atoms held. It's a magnet in rev-vdW-DF2, with up to 1.7 μB on an atom, and the learned potentials that proposed its structures take no spin. In rev-vdW-DF2's tests of this slab with Cl, CO and an adatom, a finer k-mesh than the energies' moved an energy of adsorption by up to 0.02 eV (1.2%), a wider cell (where the site was the same) by 0.01 eV (0.7%), and more held layers by 0.02 eV (0.9%), where the percentages are of those energies' mean size. r²SCAN+rVV10 makes the clean slab a stronger magnet than rev-vdW-DF2 does (1.80 μB an atom against 1.67), and can stand apart on it: counted from CH₄ and H₂, it puts a C atom 0.67 eV higher, against at most 0.13 on the pure metals without spin.", "method": "Plane-wave PAW DFT in our DFT code. rev-vdW-DF2 made the structures and vibrations, from starts that learned potentials proposed, and r²SCAN+rVV10, optB88-vdW and RPBE are single points on those structures. optB88-vdW is close kin to rev-vdW-DF2, so their agreement shows little, and RPBE has no dispersion, so it binds large fragments too weakly. A star marks what is adsorbed. Each fragment is alone in its cell on a clean face, where a film that grows is crowded and rough. Energies are electronic, with no zero-point energy unless they say so. The slab is Co64, with its lowest 32 atoms held, in a cell of 0.85 nm² by 22.5 Å, with a dipole correction. Its k-mesh is 2×2 shifted for structures and 3×3 shifted for energies, which are extrapolated from a Gaussian smearing of 0.2 eV. Each energy had a search for lower electronic states. rev-vdW-DF2's also tested for a magnet, and the other methods have spin only where it found one. Wavenumbers are with the slab held still, so by the reduced mass the stretch of a bond to one of its atoms is too low, by up to about half where that atom is much the lighter. Reactants and products are each at their lowest found, and apart, from runs that aren't among those timed here. Atoms count as bonded within 1.22 times the sum of their covalent radii plus 0.1 Å, and hollows of different stacking aren't told apart.", "search": "The learned potential PET-MAD began 18 scans and 40 guesses with the bonds half made, and refined the lowest, which it also tried at 24 other places. Another learned potential climbed from 32 copies of the lowest tops. DFT tried 3 of the lowest paths, and a lower one may exist. Moves between sites and conformers are taken to be faster than the step. One calculator jumped between all these structures, which is the likely cause of any warning on its trajectory's energy.", "known_errors": ["Against 15 barriers of small molecules on Ru, Rh, Ir and NiAl, derived from measurements (three are those of functionals that match molecular beams, one of them RPBE), the mean absolute error was 0.41 eV (46% of the mean size) in rev-vdW-DF2, 0.50 (55%) in r²SCAN+rVV10, 0.35 (39%) in optB88-vdW and 0.16 (18%) in RPBE. On average rev-vdW-DF2 put the 7 from the gas 0.56 eV (77%) too low, the 5 splittings on the surface 0.29 eV (31%) too low and the 3 recombinations 0.28 eV (22%) too high. In rev-vdW-DF2, 29 differences between them of over 0.2 eV (0.87 on average) were 58% off, and 86% had the right sign. So rev-vdW-DF2 missed our pass mark (0.2 eV and 25%, with differences under 50% off and 85% right in sign). RPBE met it. Trends between faces are barely tested. No measured case had a halogen, a precursor or a large ligand, or was on Mo or a silicide.", "A random 162 steps were searched again on PET-MAD alone, about three times as hard and from another seed. In rev-vdW-DF2 its top was over 0.1 eV lower (about 14% of a typical barrier) in 24, and that much higher in 11. Only 10 of the lower ones were converged saddles that lead to the products, and those were at most 0.5 eV lower.", "As a test of the program alone, VASP made r²SCAN+rVV10 single points on the same structures for 1099 steps of smaller fragments without spin. Its barriers differed from our DFT code's by a mean 0.004 eV (0.6% of their mean size), and by at most 0.03."], "outcome": "The top is a saddle that was converged on DFT's forces, with a negative curvature along its mode. DFT relaxations from its two sides gave the structures before and after it. Those could stop at 0.05 eV/Å, so either may be a shelf and no true minimum.", "top_above_the_reactants_eV": {"rev-vdW-DF2": 0.84, "r²SCAN+rVV10": 0.85, "optB88-vdW": 0.89, "RPBE": 1.14, "range": "0.30 eV, 32% of their mean size (0.05 eV without RPBE)"}, "reaction_energy_eV": {"rev-vdW-DF2": 0.15, "r²SCAN+rVV10": 0.22, "optB88-vdW": 0.22, "RPBE": 0.51, "range": "0.36 eV, 131% of their mean size (0.07 eV without RPBE)", "signs": "agree"}, "rates": {"about": "By transition-state theory, at kT/h over the highest in free energy of the top and the two sides, with no tunnelling, diffusion or count of equivalent paths. Where two fragments meet, a constant is per site, and is to be multiplied by both coverages. The adsorbate's atoms vibrate harmonically on a rigid slab, with imaginary modes and those under 50 cm⁻¹ raised to that, which understates the entropy of what is loosely bound.", "°C": [200, 300, 400], "forward": {"rev-vdW-DF2_zero_point_change_to_the_top_eV": -0.07, "rev-vdW-DF2_prefactor_over_the_top_at_300_°C_per_s": "1.2e+12", "log10_rate_constant_per_s": {"rev-vdW-DF2": [3.9, 5.4, 6.4], "r²SCAN+rVV10": [3.8, 5.3, 6.3], "optB88-vdW": [3.4, 4.9, 6.0], "RPBE": [0.7, 2.7, 4.2], "range": [3.2, 2.7, 2.2], "range_without_RPBE": [0.5, 0.5, 0.4]}}, "backward": {"rev-vdW-DF2_zero_point_change_to_the_top_eV": 0.01, "rev-vdW-DF2_prefactor_over_the_top_at_300_°C_per_s": "5.8e+12", "log10_rate_constant_per_s": {"rev-vdW-DF2": [5.3, 6.6, 7.6], "r²SCAN+rVV10": [5.9, 7.1, 8.0], "optB88-vdW": [5.5, 6.8, 7.7], "RPBE": [6.0, 7.2, 8.0], "range": [0.7, 0.6, 0.4], "range_without_RPBE": [0.6, 0.5, 0.4]}}}, "in_rev-vdW-DF2": {"apart": {"HCOO*": "O to 1 Co (×2)", "HCO*": "C to 2 Co; O to 2 Co", "O*": "O to 3 Co"}, "along_the_path": {"before": {"eV_against_the_top_on_the_structures_mesh": -0.82, "parting_O1–C2_Å": 1.27, "bonded": "O to 1 Co (×2)"}, "top": {"eV_against_the_top_on_the_structures_mesh": 0.0, "parting_O1–C2_Å": 1.8, "bonded": "O to 3 Co; C to 1 Co; O to 1 Co"}, "after": {"eV_against_the_top_on_the_structures_mesh": -0.6, "parting_O1–C2_Å": 2.71, "bonded": "O to 3 Co; C to 2 Co; O to 2 Co"}}, "at_the_top": {"bonds_to_the_slab_Å": {"O1–Co(s)": [1.9, 1.94, 1.95], "C2–Co(s)": [1.91], "O4–Co(s)": [2.02]}, "own_bonds_Å": {"C2–H3": 1.1, "C2–O4": 1.25}, "bader_charge_e": -1.08, "bader_charges_e": {"O1": -0.9, "C2": 0.82, "H3": 0.1, "O4": -1.09}, "work_function_eV": {"clean": 5.21, "with_it": 5.08}, "d_band_centre_of_the_bonded_atoms_when_clean_eV": -1.39, "moment_of_the_cell_μB": {"clean": 106.89, "with_it": 106.19}, "largest_move_of_a_slab_atom_Å": 0.11, "wavenumbers_cm-1": "336i 143 200 307 316 413 455 547 886 1168 1386 2957", "structure_Å": "O1 0.00 0.00 1.29; C2 -0.56 1.61 1.87; H3 0.11 1.77 2.74; O4 -1.80 1.65 2.00; Co(s) -1.22 -0.74 0.03; Co(s) 1.35 -0.68 0.09; Co(s) 0.10 1.53 0.08; Co(s) -2.46 1.50 0.10"}}, "run_times": ["a search for a fragment's poses with the learned potential PET-MAD (68 atoms): 554 s on 16 vCPUs (AMD EPYC).", "a search for a step's saddles with the learned potential PET-MAD (68 atoms): 946 s on 16 vCPUs (AMD EPYC).", "rev-vdW-DF2 search for a saddle and its ends in our DFT code, with the learned potential PET-MAD choosing the steps, 2 runs (68 atoms): 939 to 1,852 s each on 16 vCPUs (Intel Xeon).", "rev-vdW-DF2 relaxation of a slab in our DFT code (64 atoms): 82 s on 16 vCPUs (Intel Xeon).", "rev-vdW-DF2 single point on a slab in our DFT code, with a search for lower electronic states, 3 runs (64 to 68 atoms): 138 to 294 s each on 16 vCPUs (Intel Xeon).", "r²SCAN+rVV10 single point on a slab in our DFT code, with a search for lower electronic states, 2 runs (64 to 68 atoms): 241 to 291 s each on 16 vCPUs (AMD EPYC).", "optB88-vdW single point on a slab in our DFT code, with a search for lower electronic states, 2 runs (64 to 68 atoms): 277 to 324 s each on 16 vCPUs (Intel Xeon).", "RPBE single point on a slab in our DFT code, with a search for lower electronic states, 2 runs (64 to 68 atoms): 124 to 196 s each on 16 vCPUs (AMD EPYC).", "searches for saddles and their ends with a learned potential, and not DFT (68 atoms): 23 s on one shared H100.", "rev-vdW-DF2 force constants of an adsorbate by finite differences in our DFT code (68 atoms): 407 s on 16 vCPUs (AMD EPYC)."]}